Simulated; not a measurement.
{"formula": "In4As3Se", "space_group": "I-42m", "property": "dilute substitutional solute", "of": {"solute": "Cu"}, "method": {"name": "r²SCAN+rVV10 supercell, relaxed in a fixed cell and corrected for its strain", "program": "dft", "known_error": "In pure non-magnetic metals, plain r²SCAN missed 22 measured heats of solution by 0.13 eV on average and up to 0.5, 32 changes of volume by 0.6 Å³ and up to 3.8, with transition metals' the worst, and 18 bindings with a vacancy by 0.07 eV and up to 0.2, and all three heats at saturation were 0.3 to 0.7 eV too high; no compound was checked."}, "notes": ["One atom of Cu took the place of one of In or As or Se in a supercell of 48 atoms that repeats every 11.6 Å, and the atoms were relaxed in the fixed cell. Each of four unlike sites was calculated.", "An element's sites are numbered in the order in which the structure lists them."], "structure": {"cell": {"a": 6.181, "c": 12.36}, "sites": [["In", "8i", 0.2431, 0.2431, 0.1281], ["As", "2a", 0, 0, 0], ["As", "4d", 0, 0.5, 0.25], ["Se", "2b", 0, 0, 0.5]], "relaxed_in": "r²SCAN+rVV10", "starting_structure": "a calculated one from the Materials Project"}, "values": {"replaces": "In", "heat_of_solution_from_its_element_eV": -1.39, "chemical_potential_of_the_replaced_atom_for_that_heat_from_its_element_eV": -0.58, "heat_of_solution_at_saturation_eV": -1.28, "change_of_volume_Å3_per_solute_atom": -37.7}, "ground_state": {"method": "r²SCAN+rVV10", "program": "dft", "energy_above_hull_meV_per_atom": 104, "magnetic_order": "none"}, "notes_on_the_results": {"notes": ["Its heat of solution on In is −1.39 eV, counted from fcc Cu (space group Fm-3m), so dissolving it gives off heat. By these energies the host lies above a mixture of other phases, and so can't grow in equilibrium. The conditions that those would set stand in for its growth, and of them the one that favours the solute most is taken, with a chemical potential, counted from the element at 0 K, of −0.58 eV for In, in equilibrium with solid InSe from the Materials Project and solid In₂Se₃ from the Materials Project. The heat would be −0.81 eV on As1, −0.80 eV on Se and −0.73 eV on As2, in the growth that favours each. So those differences needn't be site preferences. The Cu prefers the site of In to that of As1 by 1.16 eV where the host is grown poorest in In, and the site of In to that of As1 by under 0.01 eV where it is poorest in As or Se. At saturation the heat on In is −1.28 eV, with chemical potentials, counted from the elements at 0 K, of 0.00 eV for Cu and −0.47 eV for In, in equilibrium with solid InSe from the Materials Project and solid CuInSe₂ from the Materials Project. With little or no cost even then, it may dissolve far beyond the dilute limit, or form a compound that isn't listed. The host lies 104 meV per atom above its competing phases of other formulas, and is taken as level with them for the chemical potentials, which is a convention: setting them by the host and some of those phases could move a heat by many times that much.", "With the Cu on In, relaxing moves the nearest atoms: 3 As by 0.27 Å inwards; 1 Se by 0.16 Å inwards. The Cu ends 0.06 Å off the site, and as nearest neighbours has 3 As at 2.40 Å and 1 Se at 2.52 Å. By the cell's stress and the host's bulk modulus, each atom of Cu would shrink the crystal by 37.7 Å³, or 128% of a mean atom's volume. For the fixed cell's strain, 0.11 eV has been taken off its energy there. For a large misfit, larger cells changed the heats by up to 0.2 eV in our three tests, and may change them by more. The Cu has next to no moment.", "On As1 the Cu would change the volume by −24.9 Å³, and has 4 In at 2.41 Å. On Se it would change the volume by −34.1 Å³, and has 4 In at 2.41 Å. On As2 it would change the volume by −25.1 Å³, and has 4 In at 2.41 Å.", "No site between the atoms was calculated. Each cell was relaxed again after the Cu had been pushed 0.3 Å off its place, so that no symmetry could hold it. That gained no more than 0.02 eV. A lower form may still have been missed. Zero-point motion and the entropy of vibrations are left out."]}, "run_times": {"this_property": ["Choice of a supercell: 2 s on 16 vCPUs (AMD EPYC).", "r²SCAN+rVV10 single point (8 atoms, 720 k-points): 4 s on one H100 GPU.", "r²SCAN+rVV10 single point, 10 runs: from 61 s (8 atoms, 720 k-points) to 8.2 min (48 atoms, 120 k-points) on 16 vCPUs, summing to 37 min.", "r²SCAN+rVV10 relaxation in a fixed cell, 12 runs (48 atoms, 12 k-points): from 51 s (5 steps) to 3.0 min (6 steps) on 16 vCPUs, summing to 19 min.", "Together these used 15 vCPU-hours and 4 s of an H100.", "Its runs, timed or not, include those on the perfect crystal, but not any shared ones behind its elements' energies and its competing phases."]}}